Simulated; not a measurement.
{"formula": "Ag2HgSnTe2S2", "space_group": "Fmm2", "property": "Seebeck coefficient against doping and temperature", "of": {"carriers": "holes"}, "method": {"name": "Boltzmann equation at a constant relaxation time, on HSE06's bands with spin–orbit coupling, as our own script fitted them to its levels and r²SCAN's", "program": "The DFT code and BoltzTraP2 26.3.1", "known_error": "In our tests on five undoped semimetals at 300 K, it had the wrong sign in two, and missed the measured coefficients by 8 to 79 μV/K, while it gave another, Fe₂VAl, a false gap of about 1 eV. In later tests with the DFT code on ScAs and WSi₂, whose bands overlap by over 1 eV, it had the right signs, and missed their small coefficients by up to 7 μV/K. In our tests on 16 doped crystals with gaps under 1 eV in r²SCAN, it missed 66 measured coefficients by 20 μV/K in the median, and nine in ten by under 70."}, "notes": ["BoltzTraP2 interpolated the bands from 379 k-points that symmetry leaves distinct, and misses further points near the edges by about 2 meV.", "The undoped values hang on the gap, and the coefficient above all on the assumption that electrons and holes have the same relaxation time. At 300 K they hold only for a perfect crystal, since a real one's defects can outnumber so few carriers.", "Each mass is that of one parabolic band with as many holes and the same conductivity or Seebeck coefficient. Those are of the holes alone, and count the undoped crystal's own among them.", "While one sign of carrier conducts, the coefficient depends on how the relaxation time changes with energy, and not on its length. The second set of values has scattering in proportion to the density of states, which in doped crystals missed measurements by more, nearly always falling short, and sometimes had the wrong sign.", "The highest power factor is sought among the dopings of 10¹⁷ to 10²¹ per cm³ that give the coefficient the carriers' own sign, and leave the Fermi level within 0.5 eV of the gap.", "Doping only moves the Fermi level in the static crystal's bands, which is crude at 10²¹ per cm³. Phonon drag and polarons are left out, and whether the crystal can be so doped or so heated isn't calculated.", "The remaining notes are on the crystal's structure and ground state.", "r²SCAN+rVV10 puts Cu's and Ag's filled d levels too high, so such a compound's gap is typically 0.6 to 1.1 eV too narrow, and can close."], "caution": "Some of these results are doubtful; see the notes after them.", "structure": {"cell": {"a": 8.416, "b": 8.862, "c": 12.253}, "sites": [["Ag", "8b", 0.25, 0.25, 0], ["Hg", "4a", 0, 0, 0.2178], ["Sn", "4a", 0, 0, 0.7135], ["Te", "8c", 0, 0.2448, 0.8508], ["S", "8d", 0.2366, 0, 0.5963]], "relaxed_in": "r²SCAN+rVV10", "starting_structure": "a calculated one from the Open Quantum Materials Database"}, "values": {"net_doping_per_cm3": [1e+18, 1e+19, 1e+20, 1e+21], "seebeck_coefficient_microvolt_per_K": {"300 K": [490, 305, 171, 52], "600 K": [35, 414, 261, 90], "900 K": [-66, 152, 296, 117]}, "seebeck_coefficient_with_scattering_by_density_of_states_microvolt_per_K": {"300 K": [347, 176, 45, 55], "600 K": [-267, -116, 140, 79], "900 K": [-160, -201, 8, 98]}, "seebeck_coefficient_by_axis_microvolt_per_K": {"a": {"300 K": [497, 311, 176, 54], "600 K": [252, 438, 265, 91], "900 K": [105, 314, 304, 118]}, "b": {"300 K": [451, 280, 162, 36], "600 K": [-278, 222, 234, 68], "900 K": [-228, -205, 215, 107]}, "c": {"300 K": [457, 272, 134, 43], "600 K": [-201, 311, 226, 77], "900 K": [-203, -116, 245, 105]}}, "conductivity_over_relaxation_time_1e18_per_ohm_m_s": {"300 K": [0.064, 0.62, 5.3, 41], "600 K": [0.18, 0.5, 4.6, 39], "900 K": [0.97, 0.88, 4.2, 37]}, "conductivity_over_relaxation_time_by_axis_1e18_per_ohm_m_s": {"a": {"300 K": [0.16, 1.5, 13, 110], "600 K": [0.31, 1.3, 12, 110], "900 K": [1.4, 1.7, 11, 99]}, "b": {"300 K": [0.011, 0.096, 0.75, 4.3], "600 K": [0.12, 0.081, 0.58, 3.9], "900 K": [0.78, 0.43, 0.52, 3.6]}, "c": {"300 K": [0.025, 0.23, 1.6, 8.3], "600 K": [0.12, 0.15, 1.2, 7.8], "900 K": [0.77, 0.48, 1.0, 7.2]}}, "undoped_seebeck_coefficient_microvolt_per_K": {"300 K": -269, "600 K": -127, "900 K": -86}, "undoped_seebeck_coefficient_with_scattering_by_density_of_states_microvolt_per_K": {"300 K": -483, "600 K": -233, "900 K": -153}, "undoped_seebeck_coefficient_by_axis_microvolt_per_K": {"a": {"300 K": -58, "600 K": 47, "900 K": 73}, "b": {"300 K": -509, "600 K": -283, "900 K": -226}, "c": {"300 K": -425, "600 K": -253, "900 K": -205}}, "undoped_conductivity_over_relaxation_time_1e18_per_ohm_m_s": {"300 K": 0.0044, "600 K": 0.22, "900 K": 1.0}, "undoped_conductivity_over_relaxation_time_by_axis_1e18_per_ohm_m_s": {"a": {"300 K": 0.0064, "600 K": 0.3, "900 K": 1.4}, "b": {"300 K": 0.0034, "600 K": 0.19, "900 K": 0.85}, "c": {"300 K": 0.0034, "600 K": 0.18, "900 K": 0.83}}, "undoped_carriers_of_each_sign_per_cm3": {"300 K": 1.3e+16, "600 K": 8.6e+17, "900 K": 4.7e+18}, "fermi_level_below_the_valence_band_top_eV": {"300 K": [-0.07, -0.01, 0.07, 0.21], "600 K": [-0.21, -0.11, 0.02, 0.21], "900 K": [-0.28, -0.22, -0.05, 0.19]}, "conductivity_mass_in_electron_masses": {"300 K": [0.44, 0.45, 0.53, 0.68], "600 K": [0.58, 0.58, 0.61, 0.72], "900 K": [0.66, 0.66, 0.67, 0.77]}, "seebeck_mass_in_electron_masses": {"300 K": [0.98, 1.1, 1.6, 1.8], "600 K": [1.6, 1.6, 1.7, 1.6], "900 K": [1.6, 1.6, 1.6, 1.5]}, "highest_power_factor_over_relaxation_time_1e10_W_per_m_K2_s": {"300 K": 21, "600 K": 43, "900 K": 58}, "doping_at_that_power_factor_per_cm3": {"300 K": 4e+20, "600 K": 4e+20, "900 K": 5e+20}, "seebeck_coefficient_at_that_power_factor_microvolt_per_K": {"300 K": 113, "600 K": 159, "900 K": 172}, "gap_of_these_bands_eV": 0.29}, "ground_state": {"method": "r²SCAN+rVV10", "program": "dft", "energy_above_hull_meV_per_atom": 80, "magnetic_order": "none"}, "notes_on_the_results": {"notes": ["The bands are r²SCAN's, corrected by a fit to HSE06's own levels at 64 k-points. Near the edges the fit misses a point that is left out of it by about 18 meV, on average.", "The bands have a gap of 0.29 eV, against next to no gap or overlap in r²SCAN with spin–orbit coupling. HSE06 was made self-consistent on a thin k-mesh, which can widen a narrow gap by about 0.05 eV.", "Within 0.3 eV of their top, the valence bands have maxima at a point near k = (0, 0.08, 0) (one valley, in one spin–orbit branch) and at the zone-boundary point k = (1, 0, 0) (one valley, 0.06 eV lower). Here k is in the reciprocal axes of the conventional cell. Near the conduction band's bottom the fit misses one of HSE06's own levels by 43 meV. Valleys with a barrier of under 15 meV between them count as one. Where the coupling parts the spins, a valley that is named for a point may lie beside it.", "If the real crystal has a gap, even HSE06 may leave it too narrow or closed, since the structure was relaxed without one, which can move the bonds that set it.", "The undoped crystal's own electrons and holes change the coefficient by 10 μV/K or more up to 10¹⁹ per cm³ at 600 K and up to 10¹⁹ at 900 K, and the second set's often at heavier doping and lower temperature too. Those values, of which some even have their sign reversed, hang on the gap, and on giving electrons and holes the same relaxation time.", "The values without an axis are for grains of all orientations side by side. It can conduct under 5% as well along b as it does at best, so the coefficient there is of little use, and a few carriers of the other sign can set it."]}, "run_times": {"this_property": ["r²SCAN single point, 2 runs (8 atoms): 10 s (45 k-points) and 29 s (400 k-points) on 4 vCPUs (AMD EPYC).", "r²SCAN single point with band energies, 2 runs (8 atoms, 200 k-points): 20 s (bands at 193 k-points) and 27 s (bands at 550 k-points) on 16 vCPUs (AMD EPYC).", "r²SCAN single point with band energies, 2 runs (8 atoms, 200 k-points): 17 s (bands at 15 k-points) and 23 s (bands at 8 k-points) on 4 vCPUs (AMD EPYC).", "r²SCAN+SOC single point with band energies, 6 runs (8 atoms, 245 k-points): from 24 s (bands at 7 k-points) to 59 s (bands at 127 k-points) on 16 vCPUs (AMD EPYC), summing to 4.5 min.", "Gaussian-process model of a hybrid's correction to the bands, 5 runs: 1 to 2 s each on 4 vCPUs (AMD EPYC), summing to 9 s.", "HSE06+SOC single point with band energies, 4 runs (8 atoms, 16 k-points, light settings): from 2.2 min to 2.5 min (both of those: bands at 13 k-points) on 16 vCPUs (AMD EPYC), summing to 9.3 min.", "BoltzTraP2, band interpolation and Boltzmann transport (8 atoms, 8 bands, 379 irreducible k-points): 20 s on 4 vCPUs (AMD EPYC).", "BoltzTraP2, band interpolation and search for valleys (8 atoms, 8 bands, 379 irreducible k-points): 17 s on 4 vCPUs (AMD EPYC).", "Together these used 4.0 vCPU-hours."]}}